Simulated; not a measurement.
{"formula": "Rb2RhF5", "space_group": "P4/mmm", "property": "band gap", "method": {"name": "HSE06, without phonons or spin–orbit coupling, but for the values that name the coupling", "program": "dft", "known_error": "In our tests on 13 compounds of Ru, Rh or Os without moments, to which it gave under 2.3 eV, HSE06's gap was always wider than the measured one, by 0.35 eV on average."}, "notes": ["If this gap lies between the filled and the empty d levels of Rh, excitations within that shell can absorb light far below it."], "caution": "The crystal's structure or ground state is in some doubt; see the notes after the results.", "structure": {"cell": {"a": 6.195, "c": 3.982}, "sites": [["Rb", "2e", 0, 0.5, 0.5], ["Rh", "1a", 0, 0, 0], ["F", "1b", 0, 0, 0.5], ["F", "4j", 0.2254, 0.2254, 0]], "relaxed_in": "r²SCAN", "starting_structure": "a calculated one from the Alexandria database"}, "values": {"band_gap_eV": 2.67, "gap_type": "indirect", "valence_top_at": "M", "conduction_bottom_at": "Γ", "least_direct_gap_eV": 2.76, "least_direct_gap_at": "M", "band_gap_with_spin_orbit_eV": 2.6}, "ground_state": {"method": "r²SCAN", "program": "dft", "energy_above_hull_meV_per_atom": 27, "band_gap_eV": 0.83, "magnetic_order": "none"}, "notes_on_the_results": {"notes": ["The gap with spin–orbit coupling is HSE06's, less the 0.07 eV that the coupling takes from the gap in r²SCAN on this structure.", "The remaining notes are on the crystal's structure and ground state.", "The crystal lies 27 meV per atom above another structure of this formula, one built by analogy with a form of Rb₂FeF₅, in space group P2_12_12_1."]}, "run_times": {"this_property": ["HSE06 single point with band energies (8 atoms, 108 k-points, bands at 4 k-points): 8 s on 16 vCPUs (AMD EPYC).", "r²SCAN+SOC single point with band energies (8 atoms, 90 k-points, with a search for the band edges over many further k-points): 4 s on 16 vCPUs (AMD EPYC).", "Together these used 3.2 vCPU-minutes.", "Of these, the runs added for a study of the band edges with spin–orbit coupling (methods run: r²SCAN+SOC) used 64 vCPU-seconds.", "A calculation may also rest on runs that weren't added for it."]}}